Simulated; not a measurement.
{"formula": "K2BaSb2O7", "space_group": "I4/mmm", "property": "electric field gradients and quadrupole couplings", "method": {"name": "r²SCAN", "program": "dft", "known_error": "In our tests on 74 crystals, 83 quadrupole couplings of various elements lay typically 10% from the measured ones, and within 25% four times in five, though small ones can be far off."}, "notes": ["The gradients are for atoms at rest. Vzz is the tensor's principal value of largest size. A coupling is the size of eQVzz/h, for the isotope's tabulated quadrupole moment Q (Stone, IAEA, INDC(NDS)-0833, 2021). A site's number counts its element's sites in the structure's order.", "Spin–orbit coupling is left out, which can move the gradients at and beside Sb. In our tests it moved some heavy elements' by next to nothing, and Bi's in Bi₂Se₃ by over half."], "values": {"sites": {"K": {"Vzz_1e21_V_per_m2": 0.65, "asymmetry": 0.0, "isotope": "39K", "quadrupole_coupling_size_MHz": 0.951, "highest_NQR_line_MHz": 0.475}, "Ba": {"Vzz_1e21_V_per_m2": -1.72, "asymmetry": 0.0, "isotope": "137Ba", "quadrupole_coupling_size_MHz": 9.83, "highest_NQR_line_MHz": 4.91}, "Sb": {"Vzz_1e21_V_per_m2": -14.4, "asymmetry": 0.0, "Vzz_axis": "along c (towards a neighbouring O)", "isotope": "121Sb", "quadrupole_coupling_size_MHz": 189, "highest_NQR_line_MHz": 56.8}, "O1": {"Vzz_1e21_V_per_m2": 15.1, "asymmetry": 0.0, "isotope": "17O", "quadrupole_coupling_size_MHz": 9.33, "highest_NQR_line_MHz": 2.8}, "O2": {"Vzz_1e21_V_per_m2": 12.9, "asymmetry": 0.0, "isotope": "17O", "quadrupole_coupling_size_MHz": 8.01, "highest_NQR_line_MHz": 2.4}, "O3": {"Vzz_1e21_V_per_m2": 14.5, "asymmetry": 0.04, "isotope": "17O", "quadrupole_coupling_size_MHz": 8.96, "highest_NQR_line_MHz": 2.69}}}, "structure": {"cell": {"a": 4.027, "c": 21.717}, "sites": [["K", "4e", 0, 0, 0.1942], ["Ba", "2a", 0, 0, 0], ["Sb", "4e", 0, 0, 0.4028], ["O", "2b", 0, 0, 0.5], ["O", "4e", 0, 0, 0.3163], ["O", "8g", 0, 0.5, 0.0882]], "relaxed_in": "r²SCAN", "starting_structure": "a calculated one, made by putting other elements into a structure from the Materials Project or the Crystallography Open Database and relaxing it with the learned potential PET-OMat"}, "ground_state": {"method": "r²SCAN", "program": "dft", "energy_above_hull_meV_per_atom": 44, "magnetic_order": "none"}, "notes_on_the_results": {"notes": ["By Löwdin's projections, Sb's p orbital along the axis of Vzz holds 0.59 electrons, and the two across it 0.60 each on average. These counts move charge from anions to cations, so they compare only between sites with like neighbours, and to about 0.03 electron. In our tests an imbalance of under 0.2 electron followed the gradient poorly.", "The remaining notes are on the crystal's structure and ground state.", "At its size, the gap in r²SCAN is typically 20 to 40% too narrow, by our tests, and can be under half the real one."]}, "run_times": {"this_property": ["r²SCAN single point with electric field gradients (12 atoms, 243 k-points): 7 s on 4 vCPUs (AMD EPYC).", "r²SCAN single point (12 atoms, 243 k-points): 10 s on 4 vCPUs (Intel Xeon).", "Together these used 68 vCPU-seconds."]}}